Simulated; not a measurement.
{"material": "amorphous Ga₄₀Sn₃₆Zn₂₄ oxide", "nominal_atomic_percent": {"Ga": 15.62, "O": 60.94, "Sn": 14.06, "Zn": 9.38}, "how_its_cells_were_made": "The learned potential PET-MAD-S 1.6 cooled 6 melts of about 100 atoms (starting temperature 3300 to 3700 K) at 72 to 82 K/ps, with its pressure corrected to DFT's, to 45% of their starting temperature, and then to 300 K in a few ps. VASP, in r²SCAN+rVV10 without spin, then relaxed each glass's atoms and volume at 0 K. Springs kept the hot anions from pairing. So fast a quench leaves more disorder than a real glass has, and the composition may really crystallise or unmix.", "cell": "Number 2 of 6. One cell's values scatter about the glass's.", "atoms_in_the_cell": {"Ga": 16, "O": 62, "Sn": 14, "Zn": 10}, "structure": {"method": "A learned potential's quench, last relaxed in r²SCAN+rVV10 by our DFT code.", "cubic_cell_side_angstrom": 10.852, "positions_angstrom": {"Ga": [[9.92, 8.81, 6.34], [10.17, 6.35, 8.36], [9.79, 0.15, 4.15], [7.72, 10.52, 6.95], [3.68, 2.85, 6.25], [0.34, 6.08, 5.22], [5.25, 5.0, 9.52], [3.23, 8.36, 8.85], [3.49, 2.1, 9.87], [9.62, 2.04, 1.82], [7.45, 5.13, 7.19], [4.28, 8.93, 3.81], [8.03, 3.86, 10.77], [4.04, 2.57, 3.16], [5.96, 4.85, 1.69], [6.29, 6.77, 4.48]], "O": [[8.47, 5.68, 8.6], [0.93, 7.74, 4.48], [6.43, 0.05, 0.96], [3.51, 9.79, 2.3], [2.49, 1.61, 3.24], [0.07, 2.21, 7.21], [0.54, 10.01, 6.34], [6.21, 5.7, 0.08], [7.63, 5.95, 5.52], [6.91, 5.68, 3.06], [7.7, 0.72, 8.52], [0.89, 4.43, 0.22], [10.44, 7.06, 6.67], [0.36, 10.23, 3.03], [10.09, 4.5, 5.43], [8.66, 0.71, 5.71], [7.93, 3.02, 4.5], [3.38, 7.39, 3.09], [5.01, 8.94, 8.02], [2.89, 1.22, 6.56], [0.51, 1.7, 1.36], [10.6, 1.82, 4.38], [3.08, 4.09, 7.44], [3.4, 1.16, 0.61], [8.04, 3.3, 7.22], [1.75, 2.08, 9.14], [4.68, 6.04, 5.1], [1.73, 7.72, 9.88], [6.61, 3.51, 9.56], [2.12, 5.63, 5.5], [6.03, 8.46, 3.92], [5.5, 2.87, 6.41], [8.45, 8.98, 7.36], [8.61, 0.67, 2.59], [0.86, 5.32, 8.54], [9.73, 3.75, 2.54], [4.74, 1.29, 8.72], [5.68, 5.39, 7.71], [3.32, 3.52, 4.61], [3.82, 6.33, 9.02], [9.53, 10.23, 0.27], [8.74, 8.17, 2.14], [3.76, 3.93, 10.08], [2.69, 10.16, 8.33], [1.39, 4.75, 3.02], [6.08, 0.32, 6.4], [7.05, 3.35, 1.44], [10.8, 10.65, 9.01], [3.63, 9.69, 5.34], [5.45, 1.5, 3.45], [3.07, 6.13, 0.88], [9.94, 6.22, 3.48], [7.24, 8.42, 10.72], [9.05, 5.33, 0.49], [9.27, 2.4, 10.76], [0.59, 7.37, 1.53], [4.13, 8.79, 10.62], [9.36, 9.22, 4.6], [1.58, 9.7, 0.61], [4.38, 4.29, 2.45], [9.86, 7.6, 9.67], [2.76, 7.67, 7.14]], "Sn": [[3.71, 5.95, 6.91], [3.16, 5.47, 3.73], [0.13, 9.06, 10.25], [6.45, 2.21, 8.07], [2.73, 8.03, 1.16], [8.54, 4.82, 3.96], [2.26, 5.51, 10.06], [4.27, 10.58, 7.08], [1.87, 0.31, 1.93], [10.46, 8.3, 3.11], [10.76, 5.37, 1.69], [9.44, 2.6, 5.88], [1.22, 0.55, 7.66], [7.92, 9.67, 1.27]], "Zn": [[8.14, 6.77, 10.45], [1.96, 8.75, 5.74], [1.21, 3.64, 7.75], [4.59, 10.48, 0.66], [5.94, 8.75, 9.55], [9.18, 0.68, 9.7], [0.5, 2.62, 10.51], [6.77, 1.59, 2.09], [1.1, 2.95, 3.63], [6.47, 1.83, 5.03]]}}, "density": {"method": "The volume that VASP's r²SCAN+rVV10 gave after the learned potential's quench.", "known_error": "It was 4% from the measured density (root mean square) in 45 oxide glasses and dense films.", "g_per_cm3": 5.75}, "thermal_conductivity": {"method": "Calculated by the harmonic theory of Allen and Feldman, in r²SCAN+rVV10 without spin, by our plane-wave PAW DFT code. That relaxed the cell's atoms again at its volume, to 0.003 eV/Å, and found its force constants by perturbation theory, at 500 eV and Γ. They were interpolated to 4×4×4 wavevectors, with the long-ranged forces of the Born charges. A mode's diffusivity sums its couplings to the others by the heat flux, and we gave that sum's delta function a Gaussian's standard deviation of 1 meV, which is four spacings of the lower half of the modes. The modes have Bose–Einstein statistics, and the structure is frozen at every temperature. Anharmonicity, the long free paths of sound waves, any electrons' heat and a film's interfaces are left out.", "known_error": "It usually reads low, and it failed its check on films. For about 55 bulk oxide glasses at room temperature, it gave a median 0.8 of the measured value, and 0.65 to 1.1 for eight in ten. About a quarter of those were measured as diffusivities, which we multiplied by our own heat capacities. For 19 oxide and nitride films the median was 0.8 too, but that range was 0.5 to 1.6, and it predicted the changes between one laboratory's films no better than assuming none. In–Zn and In–Ga–Zn oxides read 0.45 to 0.75, and no oxide of Hf or Zr could be checked. Other temperatures are nearly unchecked, and the cold values can be much lower still, as Si₃N₄'s was at 100 K.", "at_300_k_w_per_m_k": 0.777, "along_x_y_and_z_at_300_k_w_per_m_k": [0.826, 0.773, 0.732], "by_temperature_w_per_m_k": {"100 K": 0.437, "150 K": 0.576, "200 K": 0.668, "250 K": 0.732, "300 K": 0.777, "400 K": 0.832, "500 K": 0.863, "600 K": 0.882}}, "dielectric_response": {"method": "Perturbation theory in r²SCAN+rVV10 by our DFT code, on a shifted 2×2×2 mesh, with the ions' part from the harmonic modes at Γ. One soft mode can dominate that part in a cell.", "known_error": "These weren't themselves checked against measurements. In 356 oxide cells both constants were a median 2% above those of a method in VASP, whose static constant erred by about 25% against measured oxides. That one was 1.6 to 1.8 times too high for five of nine films with much La or Zr, and only 0.4 to 0.6 of the four highest measured constants, those of Nb₂O₅, SrTa₂O₆, LaLuO₃ and a bismuth borate.", "electronic_dielectric_constant": 3.86, "static_dielectric_constant": 12.7, "mean_born_charges_e": {"Ga": 2.94, "O": -2.01, "Sn": 4.02, "Zn": 2.12}}, "run_times": ["r²SCAN+rVV10 relaxation, perturbation theory with a field and Allen–Feldman sums in our DFT code (102 atoms): 701 s on 16 vCPUs (AMD EPYC)."]}